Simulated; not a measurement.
{"formula": "TlMnGaF6", "space_group": "P312", "property": "relaxed structure and formation energy", "method": {"name": "r²SCAN+U (U = 1.7 eV on Mn)", "program": "our DFT code", "known_error": "On oxides and halides with a U in our tests, it missed measured formation enthalpies by 0.03 eV per atom and volumes by 1% on average. Its competing phases and elements may have used any of our builds. Put on one zero, their energies agreed within 0.13 meV per atom in nine of ten, but about one magnetic run in fifty ended in another state."}, "notes": ["A learned potential took the relaxation's first steps, and DFT finished it. No distortion of lower symmetry was looked for, except any that an order of spins or orbitals brings, so the crystal may be unstable against one.", "The values with spin–orbit coupling rest on a further run, with no atom moved and the spins started along c. All the others leave it out. In our tests on six compounds, our DFT code and VASP differed by 0.01 eV per atom on average in the coupling's effect on the formation energy.", "The hull is built from a list of measured and predicted phases of these elements, in the same method. Most of those were relaxed by a learned potential and then loosely by DFT, which in a few left the potential's cell as it was.", "The energies of the metals with a U, and of O₂, F₂ and Cl₂, each have a shift that is fitted to measured formation enthalpies.", "In our tests on fluorides of Cr and Co, the method favoured the metal's higher valence by about 0.2 eV per metal atom, which bears on the energy above the hull.", "The formation energy is relative to hcp Tl, Mn's fitted energy, α-Ga and F₂'s fitted energy.", "Our list of phases has no other structure of this formula, so none was compared.", "In our tests on five chlorides and bromides, the gap in r²SCAN with a U was up to 1.5 eV too narrow. We have tested no fluoride, whose gap may be several eV too narrow.", "With spin–orbit coupling a gap in r²SCAN+U is usually too narrow, so it needn't be nearer the real one than the gap without.", "r²SCAN+U can choose the wrong magnetic order, or give one to a crystal that really has none."], "caution": "Some of these results are doubtful; see the notes after them.", "values": {"formation_energy_eV_per_atom": -2.729, "energy_above_hull_meV_per_atom": 22, "band_gap_eV": 3.94, "gap_is_direct": false, "least_direct_gap_eV": 4.02, "density_g_per_cm3": 4.86, "volume_Å3_per_atom": 16.81, "magnetic_order": "ferromagnetic", "kind_of_order_is_decided_in_this_method": false, "net_moment_μB_per_formula_unit": 5.0, "formation_energy_with_spin_orbit_eV_per_atom": -2.706, "band_gap_with_spin_orbit_eV": 3.81, "dimensions_of_bonding": 3, "is_polar": false, "nearest_neighbours_Å": {"Ga–F": 1.9, "Mn–F": 2.13, "Tl–F": 2.8}, "neighbours": {"Tl": "6 F at 2.80 Å [TlF₆ octahedron, angles 80 to 104°]", "Mn": "6 F at 2.13 Å [MnF₆ octahedron, angles 73 to 97°]", "Ga": "6 F at 1.90 Å [GaF₆ octahedron, angles 83 to 95°]", "F": "1 Ga at 1.90 Å, 1 Mn at 2.13 Å (Ga–F–Mn 102°) and 1 Tl at 2.80 Å"}, "shortest_distances_of_other_pairs_Å": {"Mn–Ga": 3.14}, "lowest_mixture_of_other_formulas": [{"formula": "TlGaF4", "space_group": "C2/c", "share_of_atoms": 0.667, "formation_energy_eV_per_atom": -2.65, "structure_is_by_analogy": true}, {"formula": "MnF2", "space_group": "P4_2/mnm", "share_of_atoms": 0.333, "formation_energy_eV_per_atom": -2.953, "structure_is_from": "the Materials Project"}], "energy_above_that_mixture_meV_per_atom": 22}, "structure": {"cell": {"a": 5.439, "c": 5.907}, "sites": [["Tl", "1a", 0, 0, 0], ["Mn", "1d", "1/3", "2/3", 0.5], ["Ga", "1f", "2/3", "1/3", 0.5], ["F", "6l", 0.395, 0.0305, 0.682]], "relaxed_in": "r²SCAN+U (U = 1.7 eV on Mn)", "before_relaxation": {"source": "a calculated one from the Alexandria database", "space_group": "P312", "cell": {"a": 5.533, "c": 5.96}, "sites": [["Tl", "1a", 0, 0, 0], ["Mn", "1d", "1/3", "2/3", 0.5], ["Ga", "1f", "2/3", "1/3", 0.5], ["F", "6l", 0.3961, 0.0292, 0.6834]]}}, "notes_on_the_results": {"notes": ["The lowest orders that were compared lie within 1 meV per magnetic atom of each other, so in this method the crystal would order only below about 10 K, if at all, unless other pairs of spins couple more strongly.", "Through its 6 F, Tl shares corners with 6 Mn and 6 Ga. Through its 6 F, Mn shares edges with 3 Ga, and corners with 6 Tl. Through its 6 F, Ga shares edges with 3 Mn, and corners with 6 Tl.", "The magnetic order is undecided, since the lowest states are too close to rank with confidence.", "The gap depends on the order: in r²SCAN+U and on the same k-points, another state, with opposed spins and no net moment, has a gap that is 0.18 eV wider.", "Occupations of the d shells' natural orbitals, out of 1 for each spin, with U = 1.7 eV on Mn: Mn, majority 1.00 × 3, 0.99 × 2 and minority 0.07 × 2, 0.02 × 3.", "The band gap is indirect, from a point near k = (0.67, −0.33, 0.25) to A. Both edges of the gap belong to the majority spin. The least direct gap within one spin lies at A. Here k is in the reciprocal axes of the conventional cell."]}, "run_times": {"relaxation_and_ground_state": ["The learned potential PET-OMat, first guess at the structure, which DFT may not use (9 atoms): 7 s on 4 vCPUs (AMD EPYC).", "Our DFT code, r²SCAN+U single point, 7 runs (spin-polarised): from 14 s (9 atoms, 81 k-points, light settings) to 32 s (18 atoms, 48 k-points, light settings) on 4 vCPUs (Intel Xeon), summing to 2.4 min.", "Our DFT code, r²SCAN+U relaxation (9 atoms, 81 k-points, spin-polarised, 7 steps): 43 s on 4 vCPUs (Intel Xeon).", "Our DFT code, r²SCAN+U relaxation, 3 runs (spin-polarised, 2 steps): from 16 s (9 atoms, 7×7×7 k-mesh) to 67 s (18 atoms, 192 k-points) on 16 vCPUs (Intel Xeon), summing to 1.9 min.", "Our DFT code, r²SCAN+U single point with band energies, 2 runs (9 atoms, 384 k-points, spin-polarised): 22 s (bands at 32 k-points) and 25 s (bands at 67 k-points) on 16 vCPUs (Intel Xeon).", "Our DFT code, r²SCAN+U single point with band energies, 2 runs (9 atoms, spin-polarised): 17 s (4×4×4 k-mesh, bands at 12 k-points) and 61 s (384 k-points, bands at 22 k-points) on 4 vCPUs (Intel Xeon).", "Our DFT code, r²SCAN+U+SOC single point with band energies (9 atoms, 4×4×4 k-mesh, bands at 12 k-points): 41 s on 4 vCPUs (Intel Xeon).", "Our DFT code, r²SCAN+U+SOC single point with band energies (9 atoms, 4×4×4 k-mesh, with a search for the band edges over many further k-points): 13 s on 16 vCPUs (Intel Xeon).", "Together these used 67 vCPU-minutes."]}}